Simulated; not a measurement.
{"formula": "Co2RuGa4", "space_group": "I4/mmm", "property": "plasma frequency and Fermi velocity", "method": {"name": "r²SCAN", "program": "The DFT code and BoltzTraP2 26.3.1", "known_error": "In our tests on 28 metals, its plasma frequencies missed the measured ones by 13% in the median and were mostly too high, most of all in the magnets Fe and FeSn, at 1.7 and 2.6 times the measured."}, "notes": ["BoltzTraP2 interpolated the bands from 196 irreducible k-points. The sums over the Fermi surface are at 300 K, without spin–orbit coupling. The plasma frequency is Drude's, unscreened. All electrons are taken to have one mean free path λ, which isn't calculated. Correlations that make electrons heavier are left out.", "These are the figures of the magnetic order that is given, and can change much with that order.", "The remaining notes are on the crystal's structure and ground state.", "r²SCAN puts the magnetic metals Cr, Fe and Co too low in energy beside many of their compounds, so one that has been made can seem unstable, most of all where that element is among its competing phases.", "r²SCAN can give a metal moments that are too large, or that the real one lacks, and can choose the wrong order."], "caution": "The crystal's structure or ground state is in some doubt; see the notes after the results.", "values": {"plasma_frequency_eV": 3.77, "rms_fermi_velocity_1e5_m_per_s": 5.54, "resistivity_times_mean_free_path_1e-16_ohm_m2": 19.7, "lowest_plasma_frequency_eV": 3.53, "highest_plasma_frequency_eV": 4.22, "resistivity_times_mean_free_path_along_best_axis_1e-16_ohm_m2": 15.8, "resistivity_times_mean_free_path_along_worst_axis_1e-16_ohm_m2": 22.5, "spin_polarisation_of_current_percent": -11}, "structure": {"cell": {"a": 5.74, "c": 5.818}, "sites": [["Co", "4c", 0, 0.5, 0], ["Ru", "2a", 0, 0, 0], ["Ga", "8f", 0.25, 0.25, 0.25]], "relaxed_in": "r²SCAN", "starting_structure": "a calculated one from the Alexandria database"}, "ground_state": {"method": "r²SCAN", "program": "dft", "energy_above_hull_meV_per_atom": 84, "magnetic_order": "ferrimagnetic", "kind_of_order_is_decided_in_this_method": false}, "notes_on_the_results": {"notes": ["The plasma frequency is 3.53 eV in the ab plane and 4.22 along c, with a root mean square of 3.77.", "The resistivity times λ is 22.5 × 10⁻¹⁶ Ω m² in the ab plane and 15.8 along c, with a harmonic mean of 19.7.", "The mean plasma frequency is 2.51 eV for the majority spin and 2.81 eV for the minority spin, which add in squares. In these sums the two spins have 0.11 and 0.13 states per eV and atom, with root-mean-square velocities of 5.49 and 5.59 × 10⁵ m/s. With one relaxation time, the current's spin polarisation is 11%, in favour of the minority spin.", "The remaining notes are on the crystal's structure and ground state.", "The magnetic order is undecided, since the lowest states are too close to rank with confidence."]}, "run_times": {"this_property": ["r²SCAN single point with band energies, 3 runs (7 atoms, 864 k-points, spin-polarised): from 9 s (bands at 78 k-points) to 17 s (bands at 320 k-points) on 16 vCPUs (AMD EPYC), summing to 35 s.", "BoltzTraP2, band interpolation and Boltzmann transport, 2 runs (7 atoms, 9 bands): 11 s (78 irreducible k-points) and 16 s (196 irreducible k-points) on 4 vCPUs (AMD EPYC).", "Together these used 11 vCPU-minutes."]}}